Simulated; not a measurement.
{"material": "amorphous B₀.₆Sc₀.₄O₁.₅ on monolayer WSe₂", "family": "amorphous insulators on monolayer channels", "design": {"channel": "WSe2", "host": "B", "guest": "Sc", "share": 0.4, "nitrogen": 0}, "what": "one periodic stack of amorphous B₀.₆Sc₀.₄O₁.₅ and monolayer WSe₂, with two interfaces", "formula": "Sc23W12B35H8O91Se24", "method": "A stack is periodic, with one perfect trigonal prismatic sheet of 12 formula units between the two faces of a film of the insulator. The film was melted and quenched alone by the learned potential PET-MAD, with every mass set to 25 u, and four hydrogens on each face, which extra anions balance (two H₂O in an oxide). Restraints kept it within 21 Å, the anions apart, and each hydrogen on an anion near its face. That potential, with D3's dispersion, laid the sheet on the film and set the stack's height. Then r²SCAN+rVV10 relaxed its atoms for up to about eight steps at Γ, and r²SCAN at one other k-point lined up the sheet and the film's middle by the potentials at their atoms. The insulator's edges are medians over 6 cells of the glass alone, which PET-MAD quenched and r²SCAN relaxed. They are from PBE0 with 1/ε∞ of exact exchange, in one snapshot of PET-MAD's zero-point and 300 K vibrations. The sheet is cut from the 2H crystal, as r²SCAN+rVV10 relaxes that. Its edges are the free sheet's in HSE06, each moved as spin–orbit coupling moves r²SCAN's. The code is our DFT code, but for the crystal, the spin–orbit shifts and the glass's ε∞, which are VASP's.", "check_against_measurements": {"summary": "This method failed its check, against 20 barriers for holes by photoemission on MoS₂ and WS₂ of one or more layers. A change of insulator was 1.31 eV off (root mean square), where 0.5 was allowed and predicting no change gives 1.28. The values were 1.0 eV off, and the worst, one each of TiO₂ and ZnO, 2.5 eV. Three changes of channel on silica were 0.95 eV off, against 0.57. Six conduction edges by internal photoemission were from 0.4 eV too low to 1.4 eV too high. These figures are from before hydrogen was tethered to the anions in the melt. The channel's gap, which the barrier for electrons subtracts, is unchecked, as are the density, the permittivity and the bonds.", "properties": {}}, "caveats": ["The barriers rest on the dipoles of the film's faces, which the potential and the assumed amount of hydrogen set, and the standard errors leave that out. The potential feels no long-range field, and nothing keeps a film unpolarised. So a stack's barriers are for the film's middle, between faces whose own can differ by 2 eV. An insulator that is grown on a sheet may meet it quite differently, and its screening of the sheet's gap isn't included.", "A stack has a gap if r²SCAN gives it over 0.3 eV at its one k-point. The others are averaged in, and the mean is unsound if they are the majority.", "By our own rule, a cell is partly crystallised if its cations' strongest Bragg peak is over half a perfect crystal's. Glassy ones have 0.15 to 0.4 of it, and some lie between.", "The hybrid's gaps of these glasses can miss those of real films by about 2 eV either way. Silica's is 9.9 eV against a measured 8.9 (Afanas'ev and Stesmans, 2000).", "The quick quench leaves defects in some films, such as molecules of water, or silicon with under four anions."], "this_stack": {"electron_barrier_ev": 2.202, "hole_barrier_ev": 3.794, "r2scan_gap_at_one_k_point_ev": 2.305}, "mean_of_all_stacks": {"electron_barrier_ev": 2.166, "hole_barrier_ev": 3.831, "percent_with_a_gap": 100.0}, "partly_crystallised": false, "strongest_bragg_peak_of_the_cations": 0.134, "closest_pair_across_without_hydrogen": {"atoms": "Se–B", "angstrom": 3.14}, "hydrogens_on_no_anion": 0, "quench_ps": 15.3, "structure_from_learned_potential": {"lattice_angstrom": [[11.424, 0.0, 0.0], [-5.712, 9.894, 0.0], [0.0, 0.0, 24.433]], "sites_fractional": [["W", 0.1529, 0.6569, 0.0696], ["Se", 0.8204, 0.3244, 0.0008], ["Se", 0.8206, 0.3237, 0.136], ["W", 0.3188, 0.9908, 0.0686], ["Se", 0.986, 0.6573, 0.0017], ["Se", 0.9862, 0.6577, 0.1372], ["W", 0.1527, 0.1568, 0.0687], ["Se", 0.8203, 0.8241, 0.0007], ["Se", 0.8199, 0.8243, 0.1374], ["W", 0.3191, 0.4904, 0.0692], ["Se", 0.9865, 0.1571, 0.0005], ["Se", 0.9868, 0.1574, 0.137], ["W", 0.4872, 0.8239, 0.0693], ["Se", 0.1535, 0.4917, 0.001], ["Se", 0.153, 0.4904, 0.1375], ["W", 0.486, 0.3241, 0.0686], ["Se", 0.1526, 0.9903, 0.0005], ["Se", 0.1533, 0.9911, 0.137], ["W", 0.6536, 0.6581, 0.0691], ["Se", 0.3193, 0.3241, 0.0007], ["Se", 0.3196, 0.3235, 0.1367], ["W", 0.8201, 0.9905, 0.0689], ["Se", 0.4866, 0.6571, 0.0015], ["Se", 0.4863, 0.657, 0.1373], ["W", 0.6529, 0.1567, 0.0683], ["Se", 0.3204, 0.8242, 0.0017], ["Se", 0.3199, 0.8247, 0.137], ["W", 0.8196, 0.4911, 0.0691], ["Se", 0.4857, 0.1569, 0.0004], ["Se", 0.4856, 0.1568, 0.1359], ["W", 0.9865, 0.8247, 0.0691], ["Se", 0.6534, 0.4912, 0.0008], ["Se", 0.6525, 0.4907, 0.1367], ["W", 0.9877, 0.3241, 0.0688], ["Se", 0.6531, 0.9898, 0.0007], ["Se", 0.6536, 0.9913, 0.1369], ["Sc", 0.2218, 0.958, 0.4474], ["O", 0.5578, 0.8987, 0.6846], ["B", 0.3732, 0.0996, 0.3044], ["O", 0.5905, 0.19, 0.6316], ["Sc", 0.1139, 0.4825, 0.7379], ["Sc", 0.9882, 0.6253, 0.4623], ["B", 0.4988, 0.527, 0.654], ["O", 0.0344, 0.9753, 0.2842], ["O", 0.3681, 0.9143, 0.7458], ["B", 0.0085, 0.3279, 0.6277], ["O", 0.9728, 0.2707, 0.4746], ["B", 0.8466, 0.6751, 0.7685], ["O", 0.8533, 0.7014, 0.6197], ["O", 0.3637, 0.9543, 0.5033], ["Sc", 0.2324, 0.8301, 0.5592], ["Sc", 0.5232, 0.0699, 0.6994], ["B", 0.2846, 0.5773, 0.8441], ["O", 0.1712, 0.1231, 0.4736], ["Sc", 0.1486, 0.1639, 0.3165], ["O", 0.3437, 0.8859, 0.4047], ["O", 0.6695, 0.3078, 0.4201], ["O", 0.6008, 0.6169, 0.3452], ["Sc", 0.9804, 0.5417, 0.3249], ["O", 0.3786, 0.6809, 0.8749], ["O", 0.968, 0.1656, 0.319], ["O", 0.7551, 0.7722, 0.5196], ["Sc", 0.9824, 0.8424, 0.3544], ["O", 0.5809, 0.7499, 0.7669], ["O", 0.0767, 0.4992, 0.4396], ["O", 0.3519, 0.2074, 0.2985], ["O", 0.8533, 0.3414, 0.3618], ["O", 0.1523, 0.4607, 0.5186], ["B", 0.8641, 0.0634, 0.3487], ["O", 0.643, 0.3028, 0.2426], ["O", 0.1744, 0.2334, 0.8451], ["O", 0.3471, 0.7936, 0.616], ["O", 0.5323, 0.3983, 0.5497], ["B", 0.1332, 0.9839, 0.562], ["B", 0.2225, 0.0537, 0.6935], ["O", 0.5178, 0.1627, 0.5445], ["Sc", 0.4515, 0.4062, 0.3294], ["O", 0.4715, 0.3987, 0.6616], ["B", 0.4, 0.6065, 0.5017], ["O", 0.9154, 0.0063, 0.7743], ["O", 0.9514, 0.5078, 0.7272], ["B", 0.699, 0.2318, 0.7654], ["O", 0.0064, 0.9549, 0.8533], ["O", 0.4442, 0.713, 0.5359], ["B", 0.2002, 0.8408, 0.853], ["Sc", 0.8835, 0.0177, 0.6082], ["O", 0.1143, 0.6989, 0.6267], ["O", 0.1659, 0.8157, 0.7984], ["O", 0.0574, 0.0414, 0.5731], ["O", 0.9985, 0.2318, 0.5919], ["O", 0.0672, 0.793, 0.4175], ["O", 0.1338, 0.0934, 0.6804], ["O", 0.8609, 0.0225, 0.517], ["Sc", 0.7404, 0.955, 0.7283], ["O", 0.101, 0.745, 0.3122], ["O", 0.7537, 0.2384, 0.5576], ["B", 0.7018, 0.608, 0.3182], ["B", 0.5442, 0.6235, 0.7464], ["O", 0.3617, 0.2032, 0.8131], ["Sc", 0.7759, 0.1095, 0.4746], ["O", 0.8246, 0.6309, 0.4913], ["O", 0.6846, 0.9006, 0.5738], ["O", 0.0646, 0.3236, 0.7892], ["O", 0.1804, 0.6863, 0.5001], ["O", 0.1521, 0.2492, 0.3979], ["B", 0.6266, 0.1958, 0.5782], ["Sc", 0.6691, 0.8043, 0.388], ["O", 0.8314, 0.6954, 0.3149], ["Sc", 0.0067, 0.3065, 0.3855], ["O", 0.263, 0.2893, 0.7548], ["O", 0.8087, 0.3394, 0.7898], ["O", 0.5582, 0.5224, 0.7651], ["O", 0.4287, 0.5049, 0.5026], ["O", 0.8732, 0.0957, 0.6802], ["O", 0.7934, 0.8418, 0.6718], ["O", 0.1727, 0.9284, 0.7188], ["Sc", 0.4117, 0.2226, 0.6051], ["O", 0.2076, 0.449, 0.865], ["B", 0.2337, 0.711, 0.6456], ["Sc", 0.4155, 0.7615, 0.7397], ["O", 0.3239, 0.5917, 0.2734], ["O", 0.3635, 0.1341, 0.6872], ["B", 0.2319, 0.8423, 0.3084], ["B", 0.7365, 0.8905, 0.5188], ["O", 0.6461, 0.4789, 0.2903], ["B", 0.1953, 0.5752, 0.479], ["O", 0.3288, 0.6182, 0.4565], ["B", 0.0212, 0.4056, 0.4922], ["B", 0.8306, 0.7484, 0.6679], ["Sc", 0.1052, 0.2196, 0.528], ["O", 0.4723, 0.6036, 0.6941], ["O", 0.494, 0.1087, 0.3155], ["O", 0.4438, 0.156, 0.4516], ["O", 0.5835, 0.0583, 0.4749], ["O", 0.5014, 0.8246, 0.3796], ["O", 0.1397, 0.7281, 0.8852], ["O", 0.6567, 0.88, 0.469], ["Sc", 0.9213, 0.5702, 0.6488], ["Sc", 0.5258, 0.771, 0.614], ["O", 0.288, 0.9638, 0.8744], ["B", 0.7887, 0.391, 0.3934], ["B", 0.2312, 0.4799, 0.301], ["O", 0.1462, 0.0447, 0.384], ["B", 0.9289, 0.9166, 0.8075], ["O", 0.3013, 0.3048, 0.5593], ["O", 0.1145, 0.4659, 0.3242], ["O", 0.5616, 0.6065, 0.6095], ["O", 0.2536, 0.0226, 0.5891], ["B", 0.1431, 0.3341, 0.8329], ["O", 0.0985, 0.8796, 0.5242], ["B", 0.8534, 0.3837, 0.5671], ["O", 0.3384, 0.8148, 0.3129], ["Sc", 0.7082, 0.5784, 0.5623], ["O", 0.7948, 0.4642, 0.5864], ["O", 0.2605, 0.9728, 0.3011], ["B", 0.8605, 0.4692, 0.7706], ["O", 0.8303, 0.5595, 0.793], ["O", 0.6835, 0.1067, 0.7552], ["O", 0.2743, 0.6037, 0.7901], ["Sc", 0.458, 0.851, 0.465], ["B", 0.4196, 0.4047, 0.5369], ["O", 0.0805, 0.3531, 0.6761], ["O", 0.927, 0.44, 0.5162], ["B", 0.1555, 0.1431, 0.4209], ["O", 0.806, 0.9301, 0.3363], ["Sc", 0.4602, 0.3211, 0.7433], ["B", 0.2671, 0.2379, 0.8059], ["O", 0.2434, 0.6499, 0.6916], ["O", 0.8505, 0.6762, 0.7109], ["B", 0.4846, 0.0895, 0.4928], ["O", 0.5975, 0.2503, 0.7443], ["O", 0.9463, 0.4026, 0.6157], ["O", 0.8578, 0.4913, 0.2628], ["B", 0.724, 0.4299, 0.2641], ["O", 0.828, 0.7935, 0.4248], ["B", 0.2384, 0.8898, 0.7546], ["O", 0.2642, 0.3784, 0.3049], ["O", 0.4844, 0.3399, 0.3954], ["O", 0.8334, 0.1058, 0.3965], ["B", 0.5332, 0.27, 0.422], ["O", 0.8613, 0.5302, 0.3951], ["B", 0.3978, 0.8457, 0.3644], ["B", 0.8101, 0.7387, 0.4754], ["O", 0.8582, 0.7789, 0.7977], ["Sc", 0.0525, 0.1789, 0.7239], ["H", 0.324, 0.6749, 0.2827], ["H", 0.699, 0.2735, 0.2243], ["H", 0.9478, 0.9557, 0.2699], ["H", 0.5699, 0.1918, 0.3023], ["H", 0.3158, 0.0445, 0.8517], ["H", 0.1725, 0.7492, 0.9222], ["H", 0.0565, 0.0524, 0.8579], ["H", 0.3915, 0.6545, 0.9109]]}, "structure_after_r2scan": {"lattice_angstrom": [[11.424, 0.0, 0.0], [-5.712, 9.894, 0.0], [0.0, 0.0, 24.433]], "sites_fractional": [["W", 0.1483, 0.6352, 0.0774], ["Se", 0.8153, 0.3021, 0.0089], ["Se", 0.8155, 0.3017, 0.1449], ["W", 0.3143, 0.9685, 0.0768], ["Se", 0.9817, 0.6358, 0.0091], ["Se", 0.9822, 0.6364, 0.1456], ["W", 0.1488, 0.1354, 0.0772], ["Se", 0.8158, 0.8031, 0.0086], ["Se", 0.8153, 0.8024, 0.1457], ["W", 0.3149, 0.4687, 0.0774], ["Se", 0.9821, 0.1354, 0.0088], ["Se", 0.9823, 0.1354, 0.1458], ["W", 0.4818, 0.8023, 0.0773], ["Se", 0.1485, 0.4688, 0.0089], ["Se", 0.1483, 0.4685, 0.1459], ["W", 0.4817, 0.302, 0.077], ["Se", 0.1482, 0.9691, 0.0084], ["Se", 0.1487, 0.9689, 0.1457], ["W", 0.6491, 0.6365, 0.0768], ["Se", 0.3151, 0.3023, 0.0088], ["Se", 0.3155, 0.3022, 0.1458], ["W", 0.8151, 0.9689, 0.0773], ["Se", 0.4813, 0.6353, 0.009], ["Se", 0.4824, 0.6357, 0.1456], ["W", 0.6476, 0.1347, 0.0769], ["Se", 0.3148, 0.8018, 0.0089], ["Se", 0.3149, 0.8024, 0.1457], ["W", 0.8155, 0.4693, 0.0772], ["Se", 0.4812, 0.1353, 0.0084], ["Se", 0.4801, 0.1341, 0.1451], ["W", 0.9822, 0.803, 0.0772], ["Se", 0.6487, 0.4689, 0.0087], ["Se", 0.6486, 0.47, 0.1448], ["W", 0.9825, 0.3021, 0.0772], ["Se", 0.6484, 0.9685, 0.0088], ["Se", 0.6483, 0.9688, 0.1457], ["Sc", 0.2223, 0.9675, 0.4461], ["O", 0.5654, 0.9076, 0.6834], ["B", 0.3592, 0.0948, 0.3034], ["O", 0.5975, 0.1973, 0.6302], ["Sc", 0.1219, 0.4926, 0.7355], ["Sc", 0.9902, 0.6301, 0.46], ["B", 0.5081, 0.5369, 0.6522], ["O", 0.0093, 0.9674, 0.2867], ["O", 0.3781, 0.9239, 0.7457], ["B", 0.0122, 0.3368, 0.6255], ["O", 0.9765, 0.2775, 0.4718], ["B", 0.8493, 0.6816, 0.7648], ["O", 0.8589, 0.7107, 0.6159], ["O", 0.366, 0.9629, 0.502], ["Sc", 0.2351, 0.8391, 0.5581], ["Sc", 0.531, 0.0786, 0.6983], ["B", 0.2937, 0.5813, 0.8422], ["O", 0.1737, 0.1354, 0.4704], ["Sc", 0.1368, 0.1593, 0.3112], ["O", 0.3397, 0.8941, 0.4033], ["O", 0.6693, 0.3208, 0.4185], ["O", 0.5833, 0.6179, 0.3426], ["Sc", 0.9775, 0.5364, 0.3211], ["O", 0.387, 0.6851, 0.8731], ["O", 0.9609, 0.1708, 0.3159], ["O", 0.7542, 0.7786, 0.5155], ["Sc", 0.9791, 0.8347, 0.3529], ["O", 0.5903, 0.76, 0.7652], ["O", 0.0811, 0.5069, 0.4375], ["O", 0.341, 0.2037, 0.2958], ["O", 0.8521, 0.3446, 0.3619], ["O", 0.1549, 0.4665, 0.5167], ["B", 0.8503, 0.0701, 0.3434], ["O", 0.6363, 0.2972, 0.2523], ["O", 0.1789, 0.2362, 0.8403], ["O", 0.3546, 0.8123, 0.6157], ["O", 0.5369, 0.4061, 0.5475], ["B", 0.1378, 0.9954, 0.5612], ["B", 0.2336, 0.0644, 0.6947], ["O", 0.5212, 0.17, 0.5435], ["Sc", 0.4398, 0.4051, 0.3255], ["O", 0.4821, 0.4089, 0.6599], ["B", 0.4033, 0.6156, 0.5009], ["O", 0.925, 0.0165, 0.7722], ["O", 0.9584, 0.5169, 0.7241], ["B", 0.7096, 0.2409, 0.7637], ["O", 0.0259, 0.9581, 0.8461], ["O", 0.4437, 0.7203, 0.5358], ["B", 0.1937, 0.8147, 0.851], ["Sc", 0.8852, 0.0256, 0.6047], ["O", 0.1209, 0.7101, 0.6267], ["O", 0.1721, 0.8051, 0.7951], ["O", 0.0623, 0.0538, 0.5716], ["O", 0.0006, 0.2404, 0.5894], ["O", 0.0679, 0.7998, 0.4186], ["O", 0.1451, 0.1033, 0.68], ["O", 0.8609, 0.0281, 0.5141], ["Sc", 0.7488, 0.9652, 0.7271], ["O", 0.0889, 0.7418, 0.3125], ["O", 0.7579, 0.2468, 0.5553], ["B", 0.6866, 0.6133, 0.3156], ["B", 0.555, 0.6341, 0.7446], ["O", 0.3716, 0.2133, 0.8098], ["Sc", 0.7772, 0.1168, 0.4722], ["O", 0.8267, 0.6401, 0.4867], ["O", 0.6857, 0.9073, 0.5714], ["O", 0.0723, 0.3324, 0.7863], ["O", 0.1835, 0.6937, 0.499], ["O", 0.1559, 0.2561, 0.3923], ["B", 0.6312, 0.2035, 0.5765], ["Sc", 0.6622, 0.811, 0.3823], ["O", 0.8142, 0.7073, 0.3134], ["Sc", 0.0075, 0.3082, 0.383], ["O", 0.2764, 0.3045, 0.752], ["O", 0.8196, 0.3492, 0.7875], ["O", 0.5731, 0.5352, 0.7626], ["O", 0.4332, 0.5146, 0.5021], ["O", 0.8812, 0.1037, 0.6781], ["O", 0.7985, 0.8503, 0.6685], ["O", 0.1829, 0.9428, 0.7231], ["Sc", 0.4166, 0.2316, 0.6041], ["O", 0.217, 0.4527, 0.8625], ["B", 0.2422, 0.7255, 0.645], ["Sc", 0.4239, 0.7695, 0.7395], ["O", 0.3245, 0.5936, 0.2729], ["O", 0.3736, 0.1426, 0.6863], ["B", 0.2199, 0.8398, 0.3072], ["B", 0.7354, 0.8968, 0.5157], ["O", 0.6358, 0.4843, 0.2882], ["B", 0.1987, 0.583, 0.4775], ["O", 0.3323, 0.6257, 0.4555], ["B", 0.0247, 0.4125, 0.4892], ["B", 0.835, 0.7565, 0.6642], ["Sc", 0.1117, 0.2328, 0.5261], ["O", 0.4815, 0.6131, 0.6925], ["O", 0.4767, 0.101, 0.3183], ["O", 0.445, 0.1658, 0.451], ["O", 0.5853, 0.0676, 0.4723], ["O", 0.4932, 0.8286, 0.3782], ["O", 0.1264, 0.6944, 0.8782], ["O", 0.6542, 0.8865, 0.4666], ["Sc", 0.9268, 0.58, 0.6462], ["Sc", 0.5294, 0.7797, 0.6129], ["O", 0.2778, 0.9316, 0.8778], ["B", 0.789, 0.3993, 0.3916], ["B", 0.2264, 0.4778, 0.2965], ["O", 0.1407, 0.0463, 0.3818], ["B", 0.9402, 0.9244, 0.803], ["O", 0.3062, 0.3147, 0.5586], ["O", 0.1117, 0.465, 0.3211], ["O", 0.5684, 0.6159, 0.6074], ["O", 0.2582, 0.0337, 0.5882], ["B", 0.1506, 0.3398, 0.8296], ["O", 0.103, 0.8912, 0.5235], ["B", 0.8575, 0.3923, 0.5645], ["O", 0.3257, 0.8128, 0.3124], ["Sc", 0.7128, 0.5876, 0.5583], ["O", 0.7992, 0.4735, 0.5831], ["O", 0.2446, 0.9685, 0.2983], ["B", 0.8682, 0.4782, 0.7678], ["O", 0.8359, 0.5676, 0.7896], ["O", 0.6924, 0.1148, 0.7541], ["O", 0.2847, 0.6082, 0.7878], ["Sc", 0.4569, 0.8597, 0.4627], ["B", 0.4245, 0.4138, 0.5357], ["O", 0.0847, 0.3621, 0.6737], ["O", 0.93, 0.4465, 0.5133], ["B", 0.1559, 0.1495, 0.4171], ["O", 0.7709, 0.9417, 0.3263], ["Sc", 0.4723, 0.333, 0.7421], ["B", 0.2764, 0.247, 0.8023], ["O", 0.254, 0.6612, 0.6897], ["O", 0.852, 0.6811, 0.707], ["B", 0.487, 0.0986, 0.4913], ["O", 0.6085, 0.2602, 0.7424], ["O", 0.9509, 0.4124, 0.6131], ["O", 0.8481, 0.4974, 0.2631], ["B", 0.7144, 0.4315, 0.2661], ["O", 0.8241, 0.8, 0.4199], ["B", 0.2474, 0.8949, 0.7552], ["O", 0.253, 0.3723, 0.2965], ["O", 0.4795, 0.3414, 0.391], ["O", 0.835, 0.1098, 0.3952], ["B", 0.5316, 0.2776, 0.4198], ["O", 0.8655, 0.5391, 0.3913], ["B", 0.3897, 0.8494, 0.3629], ["B", 0.8084, 0.746, 0.4706], ["O", 0.8608, 0.787, 0.7927], ["Sc", 0.061, 0.1884, 0.7217], ["H", 0.3218, 0.6754, 0.2821], ["H", 0.6925, 0.2648, 0.2365], ["H", 0.919, 0.9423, 0.2745], ["H", 0.5542, 0.1853, 0.3064], ["H", 0.3115, 0.0153, 0.8575], ["H", 0.1431, 0.7054, 0.917], ["H", 0.0752, 0.0549, 0.8528], ["H", 0.3968, 0.6598, 0.9097]]}, "definitions": "The barrier for holes is the channel's valence edge less the insulator's, and that for electrons is the insulator's conduction edge less the channel's. By our own rule, the glass's valence edge passes over one filled level for every 20 anions, which in oxides usually puts it 0.2 to 0.7 eV under the highest, and with nitrogen can put it further. Its conduction edge passes over up to as many empty levels that are spread over fewer than ten atoms.", "run_times": ["r²SCAN and HSE06 on the channel in our DFT code, 2 runs (3 to 12 atoms): 24 to 45 s each on 16 vCPUs (AMD EPYC, Intel Xeon).", "melt, quench and vibrations of the glass with PET-MAD, 6 runs (120 atoms): 2,357 to 3,299 s each on 4 vCPUs (AMD EPYC).", "r²SCAN relaxation of the glass in our DFT code, 6 runs (120 atoms): 150 to 556 s each on 16 vCPUs (AMD EPYC).", "levels of the glass in our DFT code, once with HSE06 and twice with dielectric-dependent PBE0, 6 runs (120 atoms): 279 to 596 s each on 16 vCPUs (AMD EPYC, Intel Xeon).", "melt and quench of the film with PET-MAD, 16 runs (157 atoms): 1,929 to 2,889 s each on 4 vCPUs (AMD EPYC).", "relaxation of the sheet on the film with PET-MAD and D3, 16 runs (193 atoms): 492 to 846 s each on 4 vCPUs (AMD EPYC).", "r²SCAN+rVV10 relaxation of the stack in our DFT code, 16 runs (193 atoms): 77 to 153 s each on 16 vCPUs (AMD EPYC, Intel Xeon)."]}